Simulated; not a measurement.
{"reaction": "[Zr(OH)₄(H₂O)₂] + C₂F₃O₂⁻ + H⁺ ⇌ [Zr(C₂F₃O₂)(OH)₃(H₂O)₂] + H₂O", "what": "Exchange of hydroxide, oxide or water for C₂F₃O₂⁻, and a proton, to give Zr(IV) with 1 × trifluoroacetate, at a net charge of 0", "ligand": {"name": "trifluoroacetate", "as_a_neutral_molecule": "C₂HF₃O₂", "SMILES_without_its_movable_protons,_and_with_its_donors_numbered": "[O-:1]C(C(F)(F)F)=[O:2]"}, "about": "An equilibrium in water at 25 °C and infinite dilution, of the sort that decides what wet etches, cleans and polishes dissolve and keep in solution. A complex here has one central atom, and is given in its lowest form found, with whatever number of bound waters that has. Ions and ligands are crossed to fill series, so many of these species would really precipitate, polymerise or react further, or form too slowly to be seen, and none of that is considered.", "series": ["Exchange of hydroxide, oxide or water for C₂F₃O₂⁻, and a proton, to give M(IV) with 1 × trifluoroacetate, at a net charge of 0", "Exchange of hydroxide, oxide or water for L, with a charge of −1, and a proton, to give Zr(IV) with 1 × L, at a net charge of 0", "Exchange of hydroxide, oxide or water for C₂F₃O₂⁻, and a proton, to give Zr(IV) with n × trifluoroacetate, at a net charge of 0", "Exchange of hydroxide, oxide or water for C₂F₃O₂⁻, and a proton, to give Zr(IV) with 1 × trifluoroacetate, at a net charge of q"], "method": {"solvent": "There are two models of the water, both inside a continuum. The fuller one gives each solute 12 explicit outer waters, beyond any that are bound to its centre. The other has no outer waters. The continuum has no hydrogen bonds, and hydrates small or highly charged ions too weakly, so without outer waters a reaction that neutralises charge is often too favourable by many powers of ten.", "structures": "The learned potential OrbMol-v2, with a cheap continuum and corrections from DFT, searched the number of bound waters, the donors, the protons' places, the shape and the conformation. The lowest forms were then relaxed in B3LYP-D4 by PySCF, in C-PCM water with SMD's radii, with def2-SVP on H to F, def2-TZVP on heavier atoms (less the main groups' f functions), and diffuse functions on N, chalcogens and halogens. They were ranked by their free energy in ωB97M-V, the main method, less 8 kJ/mol for each bound water, which is our estimate of its gain from outer waters. The lowest was given outer waters, as were any close second and any likely form with one or two more bound waters, which may last only among outer ones. The lowest of those was then taken, by that method and the potential's vibrations, or by DFT's own where those were in doubt. It's used in every method. The model with no outer waters uses the form from which that cluster was begun, which needn't be its own lowest. Except under its clusters, a species is described below as it is with no outer waters.", "outer_waters": "The learned potential searched about 250 arrangements of the outer waters on that form, and B3LYP-D4 relaxed the whole of the likeliest cluster in which the solute keeps its protons and ligands. Its vibrations are from one-sided differences of DFT's forces, less the potential's estimate of their anharmonic error. A solute X has the chemical potential of X(H₂O)₁₂, less that of (H₂O)₁₂ at a twelfth of the liquid's concentration. One minimum so stands for the liquid's many arrangements. Bound waters may come off as it relaxes, which leaves more than 12 outer ones, and those further ones are subtracted at water's own chemical potential. The solute's conformation isn't searched again among the waters, so it may keep an inner hydrogen bond that they would really open. A free ligand, or an ion with only water's ligands, usually has the mean of two or three independent searches. Any CCSD(T) value with outer waters is ωB97M-V's, plus what CCSD(T) changes in the reaction without them, in which each proton is for this counted as H₃O⁺ less H₂O. There is none if a species has another form among the waters.", "free_energies": "All methods share the terms for nuclear motion: a rigid rotor with B3LYP-D4's unscaled harmonic vibrations, from differences of its forces, with Grimme's free-rotor entropy for modes under about 100 cm⁻¹. Small imaginary wavenumbers, which waters' nearly free turns often give, count as real. The terms include the spin's multiplicity and the symmetry number, which for a complex and its clusters is that of its donors on the nearest ideal polyhedron, halved if it's chiral and its ligand isn't. A linear complex has the whole molecule's, if that is larger. Other forms, conformers and orbital degeneracy aren't counted. Solutes are at 1 mol/L, and water is the pure liquid.", "stand_ins": "So it searched again, with a closed-shell element standing in for the centre, for the outer waters of [Zr(OH)₄(H₂O)₂], and for the outer waters of [Zr(C₂F₃O₂)(OH)₃(H₂O)₂]. DFT relaxed both results with the real element, and the second was taken if it was clearly lower or a new form.", "energies": "Final energies are single points by PySCF, in the def2-TZVPD basis with density fitting, in SMD's continuum of water at 25 °C, with SMD18's radii for Br and I and at least 2 Å for each metal. Elements past Kr have def2's scalar-relativistic core potentials, and there is no other relativity, no spin–orbit coupling and no counterpoise correction. The second continuum is C-PCM, with 1.2 times the van der Waals radii (1.32 Å for H, and at least 2.4 Å for metals) and no surface tensions. The values in a vacuum are on the same structures. There most ions with two or more negative charges don't bind their last electrons, which only the basis holds in. CCSD(T) is a composite estimate of its basis limit in a vacuum, with ωB97M-V's solvation energy added: Hartree–Fock in quadruple zeta, MP2's correlation extrapolated from triple and quadruple zeta (both by PySCF), and Psi4's DLPNO-CCSD(T) less its local MP2 in triple zeta, with its normal cut-offs, but for a tight one on pairs and looser ones on triples. The bases are jun-cc-pV(n+d)Z for H, B to F and Al to Cl, cc-pwCVnZ for the d block, and aug-cc-pwCVnZ less its highest diffuse shell for the heavier p block, with core potentials from Cu on. The d block's outer cores and the heavier p block's d shells are correlated, and other cores are frozen. On 14 small reactions of ours, the local approximation was 0.014 eV (0.6% of their mean size) from canonical CCSD(T) on average, and at most 0.04 eV (3%), and bound every complex a little too weakly. ", "water": "With outer waters, a water molecule's chemical potential is the step from (H₂O)₁₂ to (H₂O)₁₃, by the means of about 16 searches of each. Without them, it's that of one molecule in the continuum, at 55.34 mol/L.", "protons": "With outer waters, the proton's chemical potential is calculated, as the step from (H₂O)₁₂ to H⁺(H₂O)₁₂. Without them it isn't calculated: its hydration free energy is −1112.5 kJ/mol, which Tissandier and colleagues derived from measurements (as given by Kelly, Cramer and Truhlar, J. Phys. Chem. B 111, 408).", "properties": "Charges, spins and Wiberg's bond orders are of ωB97M-V's orbitals in SMD, in intrinsic atomic orbitals that are built on the free atoms' Hartree–Fock orbitals. The frontier levels are that calculation's too, where the lowest empty one is often a diffuse state, and the dipole is about the centre of mass.", "tests": "Of 464 species that were searched again with twice the starts, 13 came out over 14 kJ/mol lower with outer waters, which is 2.5 powers of ten in a constant, and 13 as much higher. The largest fall was 25 kJ/mol. Of 925 searches of outer waters on ions that had several, 1 ended over 25 kJ/mol above their middle one, or the lower of two. Such a stray is left out, but wouldn't be noticed in a complex with a ligand, which nearly always has only one. In 189 reactions with no outer waters, ωB97M-V/def2-QZVPPD was 2.9 kJ/mol from the main method on average (4.2% of their free energies' mean size). In 189 reactions with no outer waters, ωB97M-V by Psi4 was 0.9 kJ/mol from the main method on average (1.3% of their free energies' mean size).", "runs": "The runs below include those on rival forms, whose warnings needn't apply to the forms that are used."}, "results": [{"model": "with 12 outer waters", "equation": "[Zr(OH)₄(H₂O)₂] + C₂F₃O₂⁻ + H⁺ ⇌ [Zr(C₂F₃O₂)(OH)₃(H₂O)₂] + H₂O", "known_error": "We found too few measured constants of this sort to check it. As a rough guide, this is the check of our binding constants. Against 553 binding constants that were measured, or follow from measured constants, ωB97M-V's values with 12 outer waters were 2.5 powers of ten off on average (50% of their mean size), with a mean error of +1.8.", "scatter": "Independent searches of one solute's outer waters scatter by about 6 kJ/mol, which here is a standard deviation of about 1.3 in the value.", "log₁₀ K of exchange": {"ωB97M-V": 7.1, "PBE0-D3(BJ)": 6.6, "r²SCAN-D4": 5.3, "CCSD(T)": 7.7}, "agreement": "The 4 methods agree in sign, and span 2.4, or 34% of ωB97M-V's value. They share the structures and the model of the water, whose errors aren't in that spread."}, {"model": "with no outer waters", "equation": "[Zr(OH)₄(H₂O)₂] + C₂F₃O₂⁻ + H⁺ ⇌ [Zr(C₂F₃O₂)(OH)₃(H₂O)₂] + H₂O", "known_error": "We found too few measured constants of this sort to check it. As a rough guide, this is the check of our binding constants. Against 553 binding constants that were measured, or follow from measured constants, ωB97M-V's values with no outer waters were 9.3 powers of ten off on average (185% of their mean size), with a mean error of +9.3.", "log₁₀ K of exchange": {"ωB97M-V": 5.7, "PBE0-D3(BJ)": 8.6, "r²SCAN-D4": 7.6, "LC-ωPBE-D3(BJ)": 8.5, "CCSD(T)": 8.0}, "agreement": "The 5 methods agree in sign, and span 2.9, or 51% of ωB97M-V's value. They share the structures and the model of the water, whose errors aren't in that spread.", "in_another_continuum": {"ωB97M-V in C-PCM": 6.1}}], "free_energy's_parts_kJ_per_mol": {"ωB97M-V energy in a vacuum": -1448.7, "ωB97M-V SMD solvation": 224.9, "the protons' cited hydration": 1112.5, "B3LYP-D4 nuclear motion, with spin and symmetry": 78.6, "total with no outer waters": -32.7, "ωB97M-V change to the model with outer waters": -7.8, "total with 12 outer waters": -40.4}, "species": [{"species": "[Zr(OH)₄(H₂O)₂]", "spin": "singlet", "coordination_number": 6, "shape": "distorted octahedral", "opposite_each_other": ["H₂O and OH", "H₂O and OH", "OH and OH"], "bonds_to_the_centre": [{"donor": "OH", "B3LYP-D4_lengths_Å": [2.015, 2.015, 2.033, 2.061], "ωB97M-V_bond_orders": [0.83, 0.83, 0.79, 0.7]}, {"donor": "H₂O", "B3LYP-D4_lengths_Å": [2.362, 2.386], "ωB97M-V_bond_orders": [0.27, 0.25]}], "ωB97M-V_charges_e": {"Zr": 1.71, "H₂O, on average": 0.15, "OH, on average": -0.51}, "most_positive_proton": {"on": "O", "ωB97M-V_charge_e": 0.434, "B3LYP-D4_bond_length_Å": 0.97}, "ωB97M-V_levels_eV": {"highest filled": -10.62, "lowest empty": 0.563}, "ωB97M-V_dipole_D": 12.21, "ωB97M-V_SMD_solvation_energy_kJ_per_mol": -176.8, "CCSD_T1_diagnostic": 0.0161, "B3LYP-D4_zero_point_energy_kJ_per_mol": 250.1, "symmetry_number": 2, "searched": {"relaxations by the learned potential": 264, "constitutions ranked by DFT": 14, "forms that DFT began to relax": 6}, "other_forms": [{"form": "[Zr(OH)₄(H₂O)]", "spin": "singlet", "shape": "trigonal bipyramidal", "donors": {"OH": 4, "H₂O": 1}, "free_energy_above_it_with_no_outer_waters_kJ_per_mol": {"ωB97M-V": 7.4, "PBE0-D3(BJ)": 0.7, "r²SCAN-D4": 7.3, "LC-ωPBE-D3(BJ)": 3.1}}, {"form": "[Zr(OH)₄(H₂O)₃]", "spin": "singlet", "shape": "capped octahedral", "donors": {"H₂O": 3, "OH": 4}, "free_energy_above_it_with_no_outer_waters_kJ_per_mol": {"ωB97M-V": 27.1, "PBE0-D3(BJ)": 32.0, "r²SCAN-D4": 24.3, "LC-ωPBE-D3(BJ)": 34.2}}], "its_clusters_with_outer_waters": [{"hydrogen_bonds_given_to_the_outer_waters": 7, "hydrogen_bonds_taken_from_them": 5, "ωB97M-V_charge_on_them_e": 0.01, "B3LYP-D4_bonds_to_the_centre_Å": {"OH": [2.018, 2.043, 2.054, 2.1], "H₂O": [2.294, 2.315]}, "ωB97M-V_chemical_potential_less_that_with_no_outer_waters_kJ_per_mol": -18.4}, {"hydrogen_bonds_given_to_the_outer_waters": 7, "hydrogen_bonds_taken_from_them": 4, "ωB97M-V_charge_on_them_e": 0.1, "B3LYP-D4_bonds_to_the_centre_Å": {"OH": [2.018, 2.028, 2.04, 2.074], "H₂O": [2.307, 2.366]}, "ωB97M-V_chemical_potential_less_that_with_no_outer_waters_kJ_per_mol": -4.7}, {"hydrogen_bonds_given_to_the_outer_waters": 8, "hydrogen_bonds_taken_from_them": 7, "ωB97M-V_charge_on_them_e": -0.05, "B3LYP-D4_bonds_to_the_centre_Å": {"OH": [2.003, 2.031, 2.077, 2.115], "H₂O": [2.304, 2.339]}, "ωB97M-V_chemical_potential_less_that_with_no_outer_waters_kJ_per_mol": -9.5}]}, {"species": "C₂F₃O₂⁻", "spin": "singlet", "ωB97M-V_most_negative_donor's_charge_e": -0.73, "ωB97M-V_levels_eV": {"highest filled": -10.246, "lowest empty": 1.077}, "ωB97M-V_dipole_D": 6.32, "ωB97M-V_SMD_solvation_energy_kJ_per_mol": -242.4, "CCSD_T1_diagnostic": 0.0149, "B3LYP-D4_zero_point_energy_kJ_per_mol": 67.6, "symmetry_number": 1, "searched": {"relaxations by the learned potential": 132, "constitutions ranked by DFT": 1, "forms that DFT began to relax": 2}, "its_clusters_with_outer_waters": [{"hydrogen_bonds_given_to_the_outer_waters": 0, "hydrogen_bonds_taken_from_them": 4, "ωB97M-V_charge_on_them_e": -0.23, "ωB97M-V_chemical_potential_less_that_with_no_outer_waters_kJ_per_mol": 12.7}, {"hydrogen_bonds_given_to_the_outer_waters": 0, "hydrogen_bonds_taken_from_them": 4, "ωB97M-V_charge_on_them_e": -0.25, "ωB97M-V_chemical_potential_less_that_with_no_outer_waters_kJ_per_mol": 9.7}, {"hydrogen_bonds_given_to_the_outer_waters": 0, "hydrogen_bonds_taken_from_them": 4, "ωB97M-V_charge_on_them_e": -0.25, "ωB97M-V_chemical_potential_less_that_with_no_outer_waters_kJ_per_mol": 10.7}]}, {"species": "[Zr(C₂F₃O₂)(OH)₃(H₂O)₂]", "spin": "singlet", "coordination_number": 6, "shape": "distorted octahedral", "opposite_each_other": ["H₂O and OH", "H₂O and OH", "OH and carboxyl O of C₂F₃O₂"], "bonds_to_the_centre": [{"donor": "carboxyl O of C₂F₃O₂", "B3LYP-D4_lengths_Å": [2.235], "ωB97M-V_bond_orders": [0.38]}, {"donor": "OH", "B3LYP-D4_lengths_Å": [1.991, 1.993, 1.996], "ωB97M-V_bond_orders": [0.89, 0.88, 0.88]}, {"donor": "H₂O", "B3LYP-D4_lengths_Å": [2.297, 2.343], "ωB97M-V_bond_orders": [0.32, 0.28]}], "ωB97M-V_charges_e": {"Zr": 1.73, "C₂F₃O₂": -0.67, "H₂O, on average": 0.15, "OH, on average": -0.45}, "most_positive_proton": {"on": "O", "ωB97M-V_charge_e": 0.439, "B3LYP-D4_bond_length_Å": 0.971}, "ωB97M-V_levels_eV": {"highest filled": -10.897, "lowest empty": 0.579}, "ωB97M-V_dipole_D": 10.9, "ωB97M-V_SMD_solvation_energy_kJ_per_mol": -163.5, "CCSD_T1_diagnostic": 0.0158, "B3LYP-D4_zero_point_energy_kJ_per_mol": 295.4, "symmetry_number": 1, "searched": {"relaxations by the learned potential": 176, "constitutions ranked by DFT": 20, "forms that DFT began to relax": 9}, "other_forms": [{"form": "[Zr(C₂F₃O₂)(OH)₃(H₂O)₃]", "spin": "singlet", "shape": "pentagonal bipyramidal", "donors": {"carboxyl O of C₂F₃O₂": 1, "OH": 3, "H₂O": 3}, "free_energy_above_it_with_no_outer_waters_kJ_per_mol": {"ωB97M-V": 37.7, "PBE0-D3(BJ)": 44.4, "r²SCAN-D4": 35.9, "LC-ωPBE-D3(BJ)": 45.3}}], "B3LYP-D4_harmonic_wavenumbers_cm⁻¹": "27 42 45 71 77 94 105 120 136 145 157 168 178 189 197 208 215 224 269 278 291 302 330 346 355 366 385 428 468 516 539 563 572 582 602 618 717 797 816 891 1104 1153 1205 1475 1570 1582 1695 3297 3749 3797 3826 3830 3835 3838", "B3LYP-D4_atoms_Å": "Zr 0.000 0.000 0.000; O -0.112 0.855 -2.062; C 0.398 1.811 -2.713; C 0.017 1.800 -4.226; F 0.400 2.917 -4.854; F -1.311 1.668 -4.393; F 0.609 0.759 -4.846; O 1.148 2.704 -2.308; O 2.091 -0.604 -0.870; O 1.199 1.942 0.257; O -0.483 -1.854 -0.544; O 0.550 -0.323 1.888; O -1.807 0.785 0.323; H 0.067 -2.584 -0.859; H 2.841 -0.007 -0.714; H 2.043 1.920 0.734; H 1.000 0.256 2.518; H -2.423 1.128 -0.339; H 1.357 2.391 -0.615; H 2.411 -1.498 -0.664", "its_clusters_with_outer_waters": [{"hydrogen_bonds_given_to_the_outer_waters": 6, "hydrogen_bonds_taken_from_them": 6, "ωB97M-V_charge_on_them_e": 0.09, "B3LYP-D4_bonds_to_the_centre_Å": {"carboxyl O of C₂F₃O₂": [2.245], "OH": [1.987, 2.027, 2.034], "H₂O": [2.258, 2.27]}, "ωB97M-V_chemical_potential_less_that_with_no_outer_waters_kJ_per_mol": -9.5}], "the_first_cluster's_B3LYP-D4_atoms_Å": "Zr 0.000 0.000 0.000; O -0.256 1.295 -1.816; C 0.320 2.270 -2.369; C -0.382 2.759 -3.676; F 0.427 3.519 -4.426; F -1.462 3.505 -3.359; F -0.806 1.739 -4.435; O 1.314 2.899 -1.991; O 1.855 -0.581 -1.173; O 1.254 1.802 0.528; O -0.690 -1.746 -0.783; O 0.688 -0.695 1.776; O -1.778 0.712 0.532; H -0.065 -2.481 -0.907; H 2.761 -0.149 -1.073; H 1.969 1.680 1.211; H 0.070 -1.032 2.473; H -2.412 1.252 -0.004; H 1.574 2.335 -0.230; H 1.997 -1.565 -1.166; O -1.075 -1.690 3.626; H -1.912 -1.428 3.164; H -1.082 -1.197 4.460; O 2.663 -2.529 1.612; H 2.606 -3.123 2.376; H 1.914 -1.877 1.718; O -3.232 -0.877 2.164; H -3.582 -1.598 1.621; H -2.730 -0.296 1.531; O 4.107 3.134 -1.296; H 4.114 3.683 -0.497; H 3.185 3.171 -1.613; O -3.490 2.128 -1.035; H -3.571 1.552 -1.838; H -4.382 2.165 -0.659; O 4.265 0.395 -0.940; H 4.533 0.111 -0.037; H 4.269 1.381 -0.951; O 1.117 -0.862 -3.969; H 0.159 -1.028 -3.851; H 1.422 -0.667 -3.062; O -3.619 0.536 -3.254; H -4.453 0.044 -3.282; H -2.912 -0.158 -3.256; O -1.619 -1.348 -3.283; H -1.331 -1.529 -2.345; H -1.952 -2.194 -3.617; O 1.899 -3.249 -0.899; H 2.239 -3.191 0.028; H 2.524 -3.810 -1.382; O 2.721 1.001 2.581; H 2.012 0.319 2.505; H 3.533 0.519 2.310; O 4.697 -0.688 1.565; H 4.072 -1.455 1.610; H 5.531 -0.991 1.954"}], "run_times": ["a search by a learned potential (OrbMol-v2, with a cheap continuum), with single points by B3LYP-D4 in C-PCM water in PySCF, 3 runs (3 to 21 atoms): 18 to 189 s each on 8 vCPUs (AMD EPYC, Intel Xeon).", "relaxation of the likeliest forms by B3LYP-D4 in C-PCM water, in PySCF (18 atoms): 296 s on 8 vCPUs (Intel Xeon).", "a search by a learned potential (OrbMol-v2, with a cheap continuum), with single points and forces by B3LYP-D4 in C-PCM water in PySCF, 2 runs (21 to 26 atoms): 198 to 904 s each on 8 vCPUs (AMD EPYC, Intel Xeon).", "relaxation of the likeliest forms by B3LYP-D4 in C-PCM water, in PySCF, 2 runs (3 to 7 atoms): 17 to 52 s each on 4 vCPUs (AMD EPYC).", "vibrations by B3LYP-D4 in C-PCM water, in PySCF, 3 runs (3 to 12 atoms): 5 to 289 s each on 4 vCPUs (AMD EPYC).", "def2-TZVPD single points in PySCF, in four functionals in SMD water, and in ωB97M-V also in C-PCM and a vacuum, 10 runs (3 to 20 atoms): 11 to 1,119 s each on 4 vCPUs (AMD EPYC).", "vibrations by B3LYP-D4 in C-PCM water, in PySCF, 4 runs (15 to 23 atoms): 212 to 1,005 s each on 16 vCPUs (AMD EPYC).", "a search for forms with more bound waters by a learned potential (OrbMol-v2, with a cheap continuum), with single points by B3LYP-D4 in C-PCM water in PySCF, 2 runs (21 to 26 atoms): 81 to 145 s each on 8 vCPUs (AMD EPYC, Intel Xeon).", "a search of outer waters by a learned potential (OrbMol-v2, with a cheap continuum), 7 runs (43 to 56 atoms): 445 to 985 s each on 32 vCPUs (AMD EPYC, Intel Xeon).", "relaxation with outer waters by B3LYP-D4 in C-PCM water, in PySCF, 11 runs (43 to 56 atoms): 617 to 2,163 s each on 16 vCPUs (AMD EPYC, Intel Xeon).", "a search of outer waters by a learned potential (OrbMol-v2, with a cheap continuum), with a closed-shell stand-in for the centre, 4 runs (51 to 56 atoms): 748 to 1,561 s each on 32 vCPUs (AMD EPYC, Intel Xeon).", "vibrations with outer waters by B3LYP-D4 in C-PCM water, in PySCF, 12 runs (43 to 56 atoms): 1,375 to 3,031 s each on 32 vCPUs (AMD EPYC, Intel Xeon).", "def2-TZVPD single points in PySCF, in three functionals in SMD water, 6 runs (43 to 51 atoms): 698 to 1,027 s each on 16 vCPUs (AMD EPYC, Intel Xeon).", "relaxation of the likeliest forms by B3LYP-D4 in C-PCM water, in PySCF (26 atoms): 1,116 s on 16 vCPUs (AMD EPYC).", "def2-TZVPD single points in PySCF, in four functionals in SMD water, and in ωB97M-V also in C-PCM and a vacuum (23 atoms): 580 s on 8 vCPUs (AMD EPYC).", "def2-TZVPD single points in PySCF, in three functionals in SMD water (56 atoms): 770 s on 32 vCPUs (AMD EPYC)."]}